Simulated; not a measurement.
{"title": "Electromigration barriers: the Os vacancy on OsAl(100)", "crystal": {"formula": "OsAl", "structure": "CsCl type", "space group": "Pm-3m (221)", "r²SCAN conventional cell's edges in Å, and its angles": [2.998, 2.998, 2.998, 90.0, 90.0, 90.0]}, "face": "An ideal cut, bare and relaxed, with no search for a reconstruction or segregation. It has Al outermost. Of this plane's 2 ideal cuts it's the lowest in r²SCAN, at the exact composition. Those cuts are all between whole layers. A face with only part of its top layer wasn't among them, and can be lower.", "method": "Plane-wave PAW DFT, in a periodic slab of 112 atoms, 8.8 Å thick, with its lowest layers held, about 15 Å of vacuum and a dipole correction, at the perfect crystal's lattice at 0 K, with no spin–orbit coupling or zero-point energy. The learned potential PET-MAD proposed the starting structures, and gives none of the values. Structures and vibrations are r²SCAN's, without spin, with 0.25 eV of Gaussian smearing and k-points about 0.19 Å⁻¹ apart. Energies are single points on an interpolated mesh that is twice as fine, extrapolated from 0.15 eV of smearing to none, each with a search for lower electronic and magnetic states at 0.26 Å⁻¹. PBEsol and RPBE take those structures, scaled to their own volumes of the crystal. The smooth cutoff's middle is 540 eV in r²SCAN and 360 eV in the others. The vibrations of the saddle of hop 2 were run separately, in 17 minutes on an H100, and aren't among its listed runs.", "lab_check": "This method missed its lab check. The main method differed from 11 measured barriers of a metal's own adatom, on faces of Al, Cu, Ir, Rh and W, by 22% on average (9 too high), and gave no value for 1 more. Our limit for passing is 20%. Vacancies, formation energies and compounds' faces are unchecked.", "our_tests": "In r²SCAN, on pure metals, larger slabs moved 47 defects' easiest barriers on average by 5% of their mean size (0.29 eV at most, and 8 by over 10%), their formation energies by 10% (0.22 eV, and 22), and 39 activation energies by 4% (0.28 eV, and 7). Denser k-points moved barriers and activation energies by under 1% on average, and δD's prefactor by up to twofold. Compounds' faces weren't tested so. A search can miss a lower form or route. ", "about": "As this defect travels it carries 1 Os atom the other way. A migration barrier is the highest saddle of the lowest route found on which the defect advances without end, over the lowest form that has the same atoms, which needn't lie on that route. How much it carries depends on its number too, so the activation energy adds its formation energy, with atoms taken from or given to the bulk. That is an effective energy at 300 °C, with the chemical potentials that the bulk's single defects set at the exact composition. δD is its number per area in equilibrium, with its vibrations' entropy, times its diffusion coefficient and an atom's volume, on a terrace with no steps or thermal expansion. Neither δD nor the activation energy is given where it forms for under 0.15 eV in this slab, since a face with so cheap a defect wouldn't stay as it was cut. Rates are from classical harmonic transition-state theory, with the forms in equilibrium with each other, and are poor for barriers under about 0.15 eV. All methods use r²SCAN's vibrations of all the free atoms, in which any mode under 0.8 THz counts as that, but for a saddle's unstable one. Diffusion is that of a walk on the listed hops. A hop with no prefactor of its own takes that of r²SCAN's limiting one, and a form with no vibrations of its own takes the entropy of r²SCAN's lowest. The walk's count of parallel paths can be threefold off. The temperatures stand for a working chip, an accelerated test and the hottest step in making its wiring, at zero pressure. The current's force isn't calculated here. Lengths are in Å, volumes in Å³, charges in e and moments in μB. Bader charges are rough, and are left out where the program found their basins unstable.", "search": {"about": "The potential tried hops of near atoms of either element into an empty site, and of two in a chain where one alone fell back. The defect had to stay within about 5 Å across, with at most three further misplaced atoms or empty sites, and no deeper than 1.6 Å. That width left out its displaced neighbours. A second search, from another seed, went on from the first. It sought no saddle over 7 eV. r²SCAN screened the likely hops by single points, and refined the lowest routes by climbing-image elastic bands.", "on the potential": {"forms": 6, "elastic bands": 37}, "in r²SCAN": {"single points": 8, "relaxations": 4, "elastic bands": 4}}, "supercell": [[11.9907, 0.0, 0.0], [0.0, 11.9907, 0.0], [0.0, 0.0, 24.0]], "top layers of the clean face, in r²SCAN": {"Al": {"mean Bader charge": 1.88}, "Os": {"mean Bader charge": -2.99}}, "forms, with energies over each method's lowest": [{"form": 1, "energy, eV": {"r²SCAN": 0.0, "PBEsol": 0.0, "RPBE": 0.0}, "in r²SCAN": {"parts": [{"part": "Os vacancy", "site's depth under the top": 1.3, "neighbours": {"Al": "4 at 2.28, 4 at 2.60", "Os": "4 at 2.99, 1 at 3.08"}, "neighbours in the perfect cell": {"Al": "4 at 2.47, 4 at 2.63", "Os": "4 at 3.00, 1 at 3.04"}, "neighbours' mean Bader charges": {"Al": 2.0, "Os": -3.32}}], "structure": {"elements, in order": "Al32Os16Al32Os31", "positions": [[0.0, 0.0, 6.5], [0.0, 0.0, 9.4977], [0.0, 2.9977, 6.5], [0.0, 2.9977, 9.4977], [0.0, 5.9953, 6.5], [0.0, 5.9953, 9.4977], [0.0, 8.993, 6.5], [0.0, 8.993, 9.4977], [2.9977, 0.0, 6.5], [2.9977, 0.0, 9.4977], [2.9977, 2.9977, 6.5], [2.9977, 2.9977, 9.4977], [2.9977, 5.9953, 6.5], [2.9977, 5.9953, 9.4977], [2.9977, 8.993, 6.5], [2.9977, 8.993, 9.4977], [5.9953, 0.0, 6.5], [5.9953, 0.0, 9.4977], [5.9953, 2.9977, 6.5], [5.9953, 2.9977, 9.4977], [5.9953, 5.9953, 6.5], [5.9953, 5.9953, 9.4977], [5.9953, 8.993, 6.5], [5.9953, 8.993, 9.4977], [8.993, 0.0, 6.5], [8.993, 0.0, 9.4977], [8.993, 2.9977, 6.5], [8.993, 2.9977, 9.4977], [8.993, 5.9953, 6.5], [8.993, 5.9953, 9.4977], [8.993, 8.993, 6.5], [8.993, 8.993, 9.4977], [1.4988, 1.4988, 7.9988], [1.4988, 4.4965, 7.9988], [1.4988, 7.4942, 7.9988], [1.4988, 10.4918, 7.9988], [4.4965, 1.4988, 7.9988], [4.4965, 4.4965, 7.9988], [4.4965, 7.4942, 7.9988], [4.4965, 10.4918, 7.9988], [7.4942, 1.4988, 7.9988], [7.4942, 4.4965, 7.9988], [7.4942, 7.4942, 7.9988], [7.4942, 10.4918, 7.9988], [10.4918, 1.4988, 7.9988], [10.4918, 4.4965, 7.9988], [10.4918, 7.4942, 7.9988], [10.4918, 10.4918, 7.9988], [0.0223, 0.0223, 12.4818], [0.1162, 0.1162, 15.2035], [0.0223, 2.9755, 12.4819], [0.1161, 2.8818, 15.2037], [-0.0113, 5.9984, 12.4784], [-0.0049, 5.9957, 15.3043], [-0.0112, 8.9902, 12.4782], [-0.0052, 8.9931, 15.3041], [2.9755, 0.0224, 12.4818], [2.8821, 0.1161, 15.2035], [2.9757, 2.9756, 12.4817], [2.882, 2.8818, 15.2036], [3.0092, 5.9983, 12.4783], [3.0032, 5.9956, 15.3042], [3.0091, 8.9902, 12.4782], [3.0033, 8.9932, 15.3042], [5.9984, -0.0112, 12.4781], [5.9954, -0.0048, 15.3042], [5.9984, 3.0092, 12.4781], [5.9956, 3.0029, 15.3043], [5.9921, 5.992, 12.4947], [5.9733, 5.9734, 15.2913], [5.9921, 8.9966, 12.4946], [5.973, 9.0155, 15.2912], [8.9901, -0.0113, 12.4781], [8.993, -0.0051, 15.3042], [8.9903, 3.0093, 12.4782], [8.9931, 3.0031, 15.3043], [8.9966, 5.992, 12.4948], [9.0152, 5.9733, 15.2912], [8.9965, 8.9966, 12.4947], [9.0154, 9.0155, 15.2911], [1.4989, 1.4989, 10.9551], [1.4988, 4.487, 11.02], [1.4991, 4.4927, 14.0326], [1.4989, 7.4942, 10.9951], [1.4991, 7.4944, 14.0296], [1.499, 10.5016, 11.0199], [1.499, 10.4958, 14.0326], [4.4869, 1.4989, 11.0198], [4.4928, 1.4992, 14.032], [4.4957, 4.4957, 10.995], [4.4715, 4.4714, 14.0393], [4.5007, 7.4942, 10.9956], [4.4926, 7.4944, 14.0265], [4.4958, 10.4928, 10.9948], [4.4714, 10.5174, 14.0389], [7.4942, 1.499, 10.995], [7.4943, 1.499, 14.0294], [7.4943, 4.5008, 10.9956], [7.4943, 4.4926, 14.0267], [7.4943, 7.4942, 11.0041], [7.4943, 7.4944, 14.07], [7.4942, 10.4877, 10.9956], [7.4942, 10.4961, 14.0269], [10.5016, 1.4989, 11.0199], [10.4958, 1.4989, 14.0323], [10.4928, 4.4957, 10.995], [10.5175, 4.4713, 14.0396], [10.4877, 7.4942, 10.9957], [10.4959, 7.4944, 14.0267], [10.4928, 10.4927, 10.9949], [10.5172, 10.5173, 14.039]]}}}, {"form": 2, "energy, eV": {"r²SCAN": 0.87, "PBEsol": 0.9, "RPBE": 0.85}, "in r²SCAN": {"parts": [{"part": "Al vacancy", "site's depth under the top": 0.0}, {"part": "Al on Os's site", "site's depth under the top": 1.3}], "the parts' distances from each other, from an antisite's lattice site": [2.47]}}, {"form": 3, "energy, eV": {"r²SCAN": 1.67, "PBEsol": 1.57, "RPBE": 1.38}, "in r²SCAN": {"parts": [{"part": "Os vacancy", "site's depth under the top": 1.3}, {"part": "Al on Os's site", "site's depth under the top": 1.3}, {"part": "Os on Al's site", "site's depth under the top": 0.0}], "the parts' distances from each other, from an antisite's lattice site": [3.0, 2.47, 2.47]}}, {"form": 4, "energy, eV": {"r²SCAN": 2.66, "PBEsol": 2.6, "RPBE": 2.33}, "in r²SCAN": {"parts": [{"part": "Al vacancy", "site's depth under the top": 0.0}, {"part": "Al on Os's site", "site's depth under the top": 1.3}, {"part": "Al on Os's site", "site's depth under the top": 1.3}, {"part": "Os on Al's site", "site's depth under the top": 0.0}], "the parts' distances from each other, from an antisite's lattice site": [2.47, 2.47, 3.0, 3.0, 2.47, 2.47]}}], "hops, with energies likewise": [{"hop": 1, "from form": 1, "to form": 2, "moves": ["Al goes 2.24 Å, from Al's site to Os's site"], "saddle, eV": {"r²SCAN": 1.07, "PBEsol": 0.99, "RPBE": 0.96}}, {"hop": 2, "from form": 3, "to form": 2, "moves": ["Os goes 2.21 Å, from Al's site to Os's site"], "saddle, eV": {"r²SCAN": 2.54, "PBEsol": 2.5, "RPBE": 2.28}, "r²SCAN Vineyard prefactor from form 1, THz": 24.0}, {"hop": 3, "from form": 3, "to form": 4, "moves": ["Al goes 2.0 Å, from Al's site to Os's site"], "saddle, eV": {"r²SCAN": 2.72, "PBEsol": 2.63, "RPBE": 2.36}, "r²SCAN Vineyard prefactor from form 1, THz": 34.0}], "directions": {"in any direction": {"the hops in one period of r²SCAN's route, each in some orientation and sense": [3, 3, 2, 1, 1, 2], "limiting hop": {"r²SCAN": 3, "PBEsol": 3, "RPBE": 3}, "migration barrier, eV": {"r²SCAN": 2.72, "PBEsol": 2.63, "RPBE": 2.36, "spread": "0.36 eV, or 14% of their mean size"}, "activation energy, with its formation, eV": {"r²SCAN": 3.8, "PBEsol": 3.64, "RPBE": 3.22, "spread": "0.58 eV, or 16% of their mean size"}, "rates": {"r²SCAN unstable mode, i THz": 3.5, "r²SCAN Vineyard prefactor from form 1, in the fixed cell, THz": 34.0, "log10 of the passages over one such saddle each way, per second, over the number of defects in the lowest form": {"100 °C": {"r²SCAN": -23.2, "PBEsol": -22.0, "RPBE": -18.4, "spread": 4.8}, "300 °C": {"r²SCAN": -10.4, "PBEsol": -9.6, "RPBE": -7.3, "spread": 3.1}, "400 °C": {"r²SCAN": -6.8, "PBEsol": -6.2, "RPBE": -4.2, "spread": 2.6}}}, "log10 of the defect's own diffusion coefficient at 300 °C, in cm²/s": {"r²SCAN": -25.5, "PBEsol": -24.7, "RPBE": -22.4}, "log10 of δD, in cm³/s": {"100 °C": {"r²SCAN": -59.0, "PBEsol": -56.8, "RPBE": -51.2, "spread": 7.8}, "300 °C": {"r²SCAN": -41.1, "PBEsol": -39.7, "RPBE": -36.1, "spread": 5.0}, "400 °C": {"r²SCAN": -36.1, "PBEsol": -34.9, "RPBE": -31.9, "spread": 4.2}}, "limiting saddle, in r²SCAN": {"moving atoms": [{"element": "Al", "off the straight line": 0.07, "neighbours": {"Os": "1 at 2.43, 1 at 2.48", "Al": "1 at 2.54, 1 at 2.63, 1 at 2.68, 1 at 2.72, 1 at 2.86, 1 at 2.98"}, "Bader charge": 1.81}], "structure": {"elements, in order": "Al32Os16Al32Os31", "positions": [[0.0, 0.0, 6.5], [0.0, 0.0, 9.4977], [0.0, 2.9977, 6.5], [0.0, 2.9977, 9.4977], [0.0, 5.9953, 6.5], [0.0, 5.9953, 9.4977], [0.0, 8.993, 6.5], [0.0, 8.993, 9.4977], [2.9977, 0.0, 6.5], [2.9977, 0.0, 9.4977], [2.9977, 2.9977, 6.5], [2.9977, 2.9977, 9.4977], [2.9977, 5.9953, 6.5], [2.9977, 5.9953, 9.4977], [2.9977, 8.993, 6.5], [2.9977, 8.993, 9.4977], [5.9953, 0.0, 6.5], [5.9953, 0.0, 9.4977], [5.9953, 2.9977, 6.5], [5.9953, 2.9977, 9.4977], [5.9953, 5.9953, 6.5], [5.9953, 5.9953, 9.4977], [5.9953, 8.993, 6.5], [5.9953, 8.993, 9.4977], [8.993, 0.0, 6.5], [8.993, 0.0, 9.4977], [8.993, 2.9977, 6.5], [8.993, 2.9977, 9.4977], [8.993, 5.9953, 6.5], [8.993, 5.9953, 9.4977], [8.993, 8.993, 6.5], [8.993, 8.993, 9.4977], [1.4988, 1.4988, 7.9988], [1.4988, 4.4965, 7.9988], [1.4988, 7.4942, 7.9988], [1.4988, 10.4918, 7.9988], [4.4965, 1.4988, 7.9988], [4.4965, 4.4965, 7.9988], [4.4965, 7.4942, 7.9988], [4.4965, 10.4918, 7.9988], [7.4942, 1.4988, 7.9988], [7.4942, 4.4965, 7.9988], [7.4942, 7.4942, 7.9988], [7.4942, 10.4918, 7.9988], [10.4918, 1.4988, 7.9988], [10.4918, 4.4965, 7.9988], [10.4918, 7.4942, 7.9988], [10.4918, 10.4918, 7.9988], [0.0084, -0.0369, 12.4386], [1.6771, 1.5183, 13.985], [-0.0409, 3.054, 12.44], [-0.0429, 2.8428, 15.4418], [-0.005, 5.9924, 12.5229], [0.0221, 5.9782, 15.2919], [0.0149, 8.9802, 12.4788], [0.0729, 9.2036, 15.3607], [3.1267, -0.022, 12.3245], [1.964, -1.1598, 14.3928], [3.0662, 3.0786, 12.4187], [3.1321, 3.0615, 15.4689], [2.9708, 5.9841, 12.5027], [2.9629, 5.9658, 15.2862], [3.0011, 8.9692, 12.4843], [3.1479, 8.8444, 15.4541], [5.9817, -0.0046, 12.4761], [5.9018, 0.0072, 15.2767], [5.9706, 2.9796, 12.5054], [5.9354, 2.9334, 15.2733], [6.0142, 5.9884, 12.4892], [5.997, 5.9902, 15.308], [5.9856, 8.9949, 12.5031], [5.9641, 9.0073, 15.287], [8.9269, -0.0071, 12.4394], [8.9823, 0.0041, 15.363], [8.9401, 3.0438, 12.4551], [8.9651, 2.9882, 15.3245], [8.9999, 5.997, 12.5153], [9.0214, 6.002, 15.2817], [8.9487, 8.9545, 12.4651], [8.9755, 9.0002, 15.3283], [1.5022, 1.5009, 11.0867], [1.4923, 4.5053, 11.0156], [1.4813, 4.3267, 14.1224], [1.4974, 7.4911, 11.0336], [1.4964, 7.5762, 14.1245], [1.5087, 10.4898, 11.0195], [-0.011, 12.0106, 15.1692], [4.5132, 1.5214, 10.9732], [4.3311, 1.4645, 14.0303], [4.5129, 4.519, 10.9791], [4.495, 4.5015, 14.0245], [4.4958, 7.4837, 10.9997], [4.5011, 7.4583, 14.0029], [4.5157, 10.4513, 10.978], [4.3957, 10.4832, 14.0459], [7.4759, 1.5054, 10.9943], [7.4875, 1.4841, 14.0391], [7.4853, 4.5036, 10.9934], [7.4772, 4.4856, 14.0651], [7.4895, 7.4861, 10.9949], [7.4879, 7.4942, 14.0559], [7.4789, 10.481, 10.9896], [7.4893, 10.5, 14.0488], [10.4853, 1.4979, 11.0243], [10.4353, 1.5011, 13.9395], [10.4802, 4.5187, 10.9926], [10.5003, 4.4408, 14.0741], [10.4933, 7.4866, 11.0086], [10.5223, 7.5665, 14.0824], [10.4867, 10.4811, 11.0231], [10.4443, 10.5107, 13.9672]]}}}}, "for reference, copper's vacancy on (111), calculated alike": {"migration barrier, eV": {"r²SCAN": 0.74, "PBEsol": 0.75, "RPBE": 0.63}, "activation energy, with its formation, eV": {"r²SCAN": 1.61, "PBEsol": 1.68, "RPBE": 1.35}}, "doubts": ["Some of these results are doubtful; see the notes after them."], "notes_on_the_results": {"doubts": ["The search found other magnetic states, lower by up to 0.07 eV in r²SCAN. Their energies are used, but their structures weren't relaxed again. r²SCAN tends to overstate metals' magnetism.", "Among the single defects, which set the chemical potentials: The search found other magnetic states, lower by up to 0.22 eV in r²SCAN and 0.08 eV in RPBE. Their energies are used, but their structures weren't relaxed again. r²SCAN tends to overstate metals' magnetism."]}, "run_times": ["r²SCAN relaxation of the crystal, and its stresses in each functional, in the DFT code (2 atoms): 35 s on 16 vCPUs (AMD EPYC).", "r²SCAN relaxation of the clean face in the DFT code (7 atoms): 7 s on 16 vCPUs (AMD EPYC).", "r²SCAN relaxation, 5 runs (111 to 112 atoms): 8 to 22 s each on one H100.", "r²SCAN single point, with a search for lower electronic states, in the DFT code (112 atoms): 2,249 s on 16 vCPUs (Intel Xeon Platinum 8259CL).", "PBEsol single point, with a search for lower electronic states, in the DFT code, 8 runs (111 to 112 atoms): 15 to 24 s each on one H100.", "RPBE single point, with a search for lower electronic states, in the DFT code, 8 runs (111 to 112 atoms): 16 to 30 s each on one H100.", "r²SCAN vibrations in the DFT code (112 atoms): 26 s on one H100.", "search for forms and paths on a learned potential, 2 runs (111 atoms): 520 to 564 s each on 16 vCPUs (Intel Xeon).", "r²SCAN single points on proposed structures in the DFT code, 2 runs (111 atoms): 13 to 24 s each on one H100.", "r²SCAN climbing-image elastic band in the DFT code, 4 runs (111 atoms): 31 to 62 s each on one H100.", "r²SCAN single point, with a search for lower electronic states, in the DFT code, 7 runs (111 atoms): 33 to 52 s each on one H100.", "r²SCAN vibrations, for some of the atoms, in the DFT code, 6 runs (111 atoms): 110 to 283 s each on one H100."]}